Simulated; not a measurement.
{"formula": "HfS2", "space_group": "P-3m1", "property": "a dopant's or impurity's charge states, levels and formation energy", "of": {"defect": "Pt on Hf's site"}, "series": ["Guests on Hf's site in HfS2 (P-3m1)", "Pt on Hf's site in different crystals"], "results": {"r²SCAN+rVV10": {"method": {"name": "r²SCAN+rVV10 supercell at one k-point, searched from several starting structures in PBEsol, corrected for its size, and set against HSE06's band edges, with the energies of the states that are stable or nearly so from a larger supercell of 108 atoms at four k-points", "program": "VASP 6.6.1 for the supercells and the alignment of the band edges, and our DFT code for the host's permittivities, gap in HSE06 and competing phases, with our own scripts for the search, the relaxations and the size correction", "known_error": "As it's run here, against 33 measured levels of 4d and 5d metals on a site (21 in Si or Ge), this method was 0.18 eV off on average, or 14% of the gap (35% at worst), and mostly too high, where guessing mid-gap is 26% off. Any that it didn't find in the gap (5) count as at its edge. That passed our mark. The tests of the method as it's run here weren't blind: the calculation, and our rules for which values count, were refined after results on those cases had been seen, though nothing was fitted to them. Formation energies were checked only for 8 interstitial 3d metals in Si, and were 0.43 eV (16%) from measured ones on average, and mostly too low.", "formation_energies": "They are VASP's, all lowered by 0.05 eV, which is our DFT code's difference from it on single points at a charge of 0, each with its own elements. That is because VASP's PAW files here are lighter."}, "values": {"host_band_gap_in_HSE06_eV": 1.85, "stable_charges": [0, -1, -2], "transition_levels": [{"charges": "0/-1", "above_valence_band_eV": 1.71, "below_conduction_band_eV": 0.15}, {"charges": "-1/-2", "above_valence_band_eV": 1.82, "below_conduction_band_eV": 0.03}], "formation_energy_with_fermi_level_at_valence_band_top_eV": {"0": 0.85, "-1": 2.56, "-2": 4.38}, "formation_energy_with_fermi_level_in_mid_gap_eV": 0.85, "growth_for_these_energies": {"favours_the_defect": "most", "chemical_potentials_from_elements_at_0_K_eV": {"Pt": -0.74, "Hf": -4.82}, "in_equilibrium_with": ["solid PtS₂ from the Materials Project"]}, "unpaired_electrons": {"0": 0, "-1": 1, "-2": 0}}, "bader_charges": {"method": "Bader's partition of r²SCAN+rVV10's density in our DFT code, on VASP's structures and spins, in units of e. They are usually much smaller than formal charges.", "by_the_cell's_charge": {"0": {"guest": 0.54, "atom_that_it_replaces": 2.25, "nearest_neighbours": [{"element": "S", "count": 6, "mean_charge": -0.84, "in_the_perfect_crystal": -1.12}]}, "−1": {"guest": 0.47, "atom_that_it_replaces": 2.25, "nearest_neighbours": [{"element": "S", "count": 6, "mean_charge": -0.9, "in_the_perfect_crystal": -1.12}]}, "−2": {"guest": 0.3, "atom_that_it_replaces": 2.25, "nearest_neighbours": [{"element": "S", "count": 5, "mean_charge": -0.94, "in_the_perfect_crystal": -1.12}]}}}, "second_code": {"method": "Our DFT code repeated the stable states in r²SCAN+rVV10 as single points on VASP's structures and spins, with its own PAW files and its own energies of the elements. It then searched each for a lower electronic state, with the spin free and the atoms held. The structures, the band edges, any change in a larger supercell and any hydrogen-like estimate are taken from the first calculation, so those aren't checked.", "levels_above_valence_band": {"(0/−1)": {"VASP_eV": 1.71, "dft_eV": 1.7, "difference_as_percent_of_the_gap": -0.4}, "(−1/−2)": {"VASP_eV": 1.82, "dft_eV": 1.79, "difference_as_percent_of_the_gap": -1.6}}, "formation_energy_from_the_elements_in_mid_gap": {"VASP_eV": 4.98, "dft_eV": 4.93, "difference_as_percent": -1.0}, "search_by_charge": {"0": "It found no state more than 0.05 eV lower.", "−1": "It found no state more than 0.05 eV lower.", "−2": "It found no state more than 0.05 eV lower."}}, "g0w0": {"method": "Our DFT code ran G₀W₀ from r²SCAN, without spin–orbit coupling, on the host's own cell, with a k-mesh of 5×5×3, and on the defect's closed shells, with the supercell's 54 sites and one k-point. A closed shell's quasiparticle gives the level with the atoms held, and our own code corrects that for the cell's size, taking its charge as a point. VASP's energy of the relaxation that follows is added where an electron leaves, and subtracted where one arrives. A level that takes several electrons at once is the mean of its steps. These levels weren't converged in the cell's size or checked against measurements, and a d or f level can depend strongly on the functional from which G₀W₀ starts.", "host's_gap_eV": 2.15, "levels": {"(0/−1)": {"r²SCAN+rVV10's_level_as_percent_of_HSE06's_gap": 92, "G₀W₀'s_level_above_its_valence_band_eV": 2.05, "as_percent_of_its_gap": 95, "steps": [{"from_charge": 0, "to_charge": -1, "G₀W₀'s_level_with_the_atoms_held_eV": 2.31, "r²SCAN+rVV10's_relaxation_energy_eV": 0.16, "change_in_a_larger_supercell_eV": -0.09}]}}}}, "HSE06": {"method": {"name": "HSE06 supercell at one k-point, with the atoms relaxed from where r²SCAN+rVV10 left them after a search in PBEsol, and corrected for its size, with r²SCAN+rVV10's changes of energy in a larger supercell of 108 atoms at four k-points", "program": "Our DFT code, after the semilocal runs in VASP 6.6.1, with our own scripts for the search, the relaxations and the size correction", "known_error": "As it's run here, against 33 measured levels of 4d and 5d metals on a site (21 in Si or Ge), this method was 0.12 eV off on average, or 10% of the gap (32% at worst), and mostly too high, where guessing mid-gap is 26% off. Any that it didn't find in the gap (6) count as at its edge. That passed our mark. The tests of the method as it's run here weren't blind: the calculation, and our rules for which values count, were refined after results on those cases had been seen, though nothing was fitted to them."}, "values": {"host_band_gap_eV": 1.86, "stable_charges": [0, -1], "transition_levels": [{"charges": "0/-1", "above_valence_band_eV": 1.75, "below_conduction_band_eV": 0.11}]}}, "DD-RSH-CAM": {"method": {"name": "DD-RSH-CAM supercell at one k-point, with the atoms relaxed from where r²SCAN+rVV10 left them after a search in PBEsol, and corrected for its size, with r²SCAN+rVV10's changes of energy in a larger supercell of 108 atoms at four k-points", "program": "Our DFT code, after the semilocal runs in VASP 6.6.1, with our own scripts for the search, the relaxations and the size correction", "known_error": "As it's run here, against 31 measured levels of 4d and 5d metals on a site (21 in Si or Ge), this method was 0.17 eV off on average, or 13% of the gap (32% at worst), and mostly too high, where guessing mid-gap is 25% off. Any that it didn't find in the gap (6) count as at its edge. That passed our mark. It gave no value for 2 more. The tests of the method as it's run here weren't blind: the calculation, and our rules for which values count, were refined after results on those cases had been seen, though nothing was fitted to them."}, "values": {"host_band_gap_eV": 2.07, "stable_charges": [0, -1, -2], "transition_levels": [{"charges": "0/-1", "above_valence_band_eV": 1.78, "below_conduction_band_eV": 0.29}, {"charges": "-1/-2", "below_conduction_band_eV": 0.02}], "capture_of_a_carrier": {"check_of_the_relaxation_energy": {"method": "r²SCAN+rVV10 in VASP, on its own structures, corrected for each cell's size", "in_the_first_supercell_at_one_k_point_eV": 0.5, "in_108_atoms_with_four_k_points_eV": 0.7}, "doubt": "In r²SCAN+rVV10 a larger supercell with four k-points makes the relaxation energy 40% higher. Neither cell's value is known to be right. This capture's own is the first cell's, so it and the distance, Huang–Rhys factor, barrier and emission that go with it can't be trusted. The zero-phonon line doesn't depend on it.", "charge_before": -1, "captures": "hole", "zero_phonon_line_eV": 1.78, "relaxation_energy_eV": 0.92, "mean_phonon_energy_meV": 25, "huang_rhys_factor": null, "classical_barrier_to_nonradiative_capture_eV": null, "emission_peak_if_radiative_eV": null, "emission_width_at_300_K_eV": null}}}}, "formation_energy_from_the_elements_in_mid_gap": {"about": "The guest comes from its element at 0 K, and any atom that it replaces returns to its own, so no compound limits their chemical potentials. The Fermi level is in the middle of HSE06's gap, and each method has its own lowest charge there. The elements have r²SCAN's structures and magnetic orders in each method, but for weak moments and moves worth under 0.05 eV, and any change that r²SCAN found in a larger supercell is added in each. Unless it's noted otherwise, the r²SCAN and rev-vdW-DF2 values are VASP's, shifted by our DFT code's difference from it on single points in r²SCAN. The HSE06 value comes from the same code and supercells as its levels, with no dispersion forces. The rev-vdW-DF2 value comes from single points in VASP on r²SCAN's structures and spins, at each charge within 0.5 eV of the lowest in r²SCAN. HSE06's and rev-vdW-DF2's formation energies haven't been checked against measurements. HSE06's value rests on elemental Hf and Pt, and a hybrid is poorly suited to a metal with partly filled d bands.", "r²SCAN+rVV10": {"program": "VASP, shifted towards our DFT code", "charge": 0, "energy_eV": 4.93}, "HSE06": {"program": "our DFT code", "charge": 0, "energy_eV": 4.61, "by_charge_with_fermi_level_at_valence_band_top_eV": {"0": 4.61, "−1": 6.36}}, "rev-vdW-DF2": {"program": "VASP, shifted towards our DFT code", "charge": 0, "energy_eV": 4.49}, "agreement": {"on_the_sign": "they agree", "spread_eV": 0.44, "spread_as_percent_of_the_mean_size": 9}}, "explaining_quantities": {"about": "These are for the first supercell, and the charges that came out stable, except those whose energy is only an estimate. Each functional relaxes from the last one's structure, and stops once it's predicted to gain under 8 meV more (16 in r²SCAN, after its first step), so distances may be a few hundredths of an Å off its own minimum, or still the last one's. One k-point can split bonds that should be equal, by as much as 6% for a soft centre in a narrow gap, and so a splitting of that size doesn't show a real distortion. A guest's move off its site may be false too. Orbitals are Kohn–Sham ones at the supercell's one k-point, which misses the band edges, and count from that functional's own valence-band top with no correction for the cell's charge, so they aren't transition levels. The nearest atoms needn't all be bonded.", "host_band_edges_on_r²SCAN+rVV10's_structure_with_the_mean_potentials_aligned": {"r²SCAN+rVV10": {"valence_band_top_eV": 0.0, "conduction_band_bottom_eV": 1.35}, "HSE06": {"valence_band_top_eV": -0.3, "conduction_band_bottom_eV": 1.55}}, "host_static_permittivity_in_r²SCAN_principal_values": [5.4, 35.5, 35.5], "r²SCAN+rVV10": {"moments_and_shares": "within VASP's atomic spheres", "nearest_atoms_of_the_replaced_atom_Å": {"S": [2.54, 2.54, 2.54, 2.54, 2.54, 2.54]}, "by_charge": {"0": {"nearest_atoms_Å": {"S": [2.43, 2.44, 2.44, 2.44, 2.44, 2.44]}, "guest_off_its_site_Å": 0.0, "largest_move_of_a_host_atom_Å": 0.11, "the_cell's_moment_μB": 0, "highest_filled_orbital": {"eV": -0.18, "percent_on_the_guest": 1}, "lowest_empty_orbital": {"eV": 1.51, "percent_on_the_guest": 29}}, "-1": {"nearest_atoms_Å": {"S": [2.42, 2.42, 2.53, 2.53, 2.56, 2.56]}, "guest_off_its_site_Å": 0.0, "largest_move_of_a_host_atom_Å": 0.12, "the_cell's_moment_μB": 1, "moment_on_the_guest_μB": 0.39, "highest_filled_orbital": {"eV": 1.38, "percent_on_the_guest": 42}, "lowest_empty_orbital": {"eV": 1.5, "percent_on_the_guest": 1}}, "-2": {"nearest_atoms_Å": {"S": [2.4, 2.4, 2.41, 2.42, 2.92, 3.03]}, "guest_off_its_site_Å": 0.07, "largest_move_of_a_host_atom_Å": 0.45, "the_cell's_moment_μB": 0, "highest_filled_orbital": {"eV": 1.3, "percent_on_the_guest": 49}, "lowest_empty_orbital": {"eV": 1.43, "percent_on_the_guest": 3}}}}, "HSE06": {"moments_and_shares": "Hirshfeld's and Voronoi's, in our DFT code", "nearest_atoms_of_the_replaced_atom_Å": {"S": [2.54, 2.54, 2.54, 2.54, 2.54, 2.54]}, "by_charge": {"0": {"nearest_atoms_Å": {"S": [2.42, 2.42, 2.42, 2.42, 2.42, 2.42]}, "guest_off_its_site_Å": 0.0, "largest_move_of_a_host_atom_Å": 0.13, "the_cell's_moment_μB": 0, "highest_filled_orbital": {"eV": -0.19, "percent_on_the_guest": 1}, "lowest_empty_orbital": {"eV": 2.13, "percent_on_the_guest": 1}}, "-1": {"nearest_atoms_Å": {"S": [2.41, 2.41, 2.43, 2.43, 2.67, 2.67]}, "guest_off_its_site_Å": 0.0, "largest_move_of_a_host_atom_Å": 0.14, "the_cell's_moment_μB": 1, "moment_on_the_guest_μB": 0.44, "highest_filled_orbital": {"eV": 1.17, "percent_on_the_guest": 29}, "lowest_empty_orbital": {"eV": 2.01, "percent_on_the_guest": 0}}}}, "DD-RSH-CAM": {"moments_and_shares": "Hirshfeld's and Voronoi's, in our DFT code", "nearest_atoms_of_the_replaced_atom_Å": {"S": [2.54, 2.54, 2.54, 2.54, 2.54, 2.54]}, "by_charge": {"0": {"nearest_atoms_Å": {"S": [2.42, 2.42, 2.42, 2.42, 2.42, 2.42]}, "guest_off_its_site_Å": 0.0, "largest_move_of_a_host_atom_Å": 0.13, "the_cell's_moment_μB": 0, "highest_filled_orbital": {"eV": -0.19, "percent_on_the_guest": 1}, "lowest_empty_orbital": {"eV": 2.33, "percent_on_the_guest": 0}}, "-1": {"nearest_atoms_Å": {"S": [2.42, 2.41, 2.42, 2.42, 2.71, 2.71]}, "guest_off_its_site_Å": 0.0, "largest_move_of_a_host_atom_Å": 0.17, "the_cell's_moment_μB": 1, "moment_on_the_guest_μB": 0.47, "highest_filled_orbital": {"eV": 0.9, "percent_on_the_guest": 26}, "lowest_empty_orbital": {"eV": 2.22, "percent_on_the_guest": 0}}, "-2": {"nearest_atoms_Å": {"S": [2.38, 2.39, 2.39, 2.4, 3.04, 3.13]}, "guest_off_its_site_Å": 0.06, "largest_move_of_a_host_atom_Å": 0.56, "the_cell's_moment_μB": 0, "highest_filled_orbital": {"eV": 1.13, "percent_on_the_guest": 33}, "lowest_empty_orbital": {"eV": 2.11, "percent_on_the_guest": 0}}}}}, "structure": {"host": {"relaxed_in": "r²SCAN+rVV10", "relaxed_by": "our DFT code", "cell": {"a": 3.63, "c": 5.88}, "sites": [["Hf", "1a", 0, 0, 0], ["S", "2d", "1/3", "2/3", 0.2446]], "starting_structure": "a calculated one from the Materials Project"}, "defect_in_r²SCAN+rVV10": {"supercell_vectors_Å": [[10.891, 0.0, 0.0], [5.446, 9.432, 0.0], [0.0, 0.0, 11.76]], "the_16_nearest_atoms_from_the_guest_by_charge_Å": {"0": [["S", 0.01, -2.0, -1.4], ["S", 1.72, -1.01, 1.4], ["S", -1.72, 1.01, -1.4], ["S", -0.01, 2.0, 1.4], ["S", -1.72, -1.0, 1.41], ["S", 1.72, 1.0, -1.41], ["Hf", -3.59, 0.0, 0.0], ["Hf", 3.6, -0.01, 0.0], ["Hf", 1.79, 3.13, 0.0], ["Hf", -1.79, -3.13, 0.0], ["Hf", -1.81, 3.14, 0.0], ["Hf", 1.81, -3.14, 0.0], ["S", 3.62, 2.09, 1.43], ["S", -3.62, -2.09, -1.43], ["S", -3.63, 2.1, 1.43], ["S", 0.0, -4.19, 1.43]], "-1": [["S", -1.73, -1.0, 1.36], ["S", 1.73, 1.0, -1.36], ["S", 1.79, -1.05, 1.45], ["S", -1.8, 1.05, -1.44], ["S", -0.01, 2.1, 1.46], ["S", 0.01, -2.1, -1.46], ["Hf", 3.57, -0.03, 0.05], ["Hf", 1.76, 3.11, 0.06], ["Hf", -1.77, -3.11, -0.07], ["Hf", -3.58, 0.02, -0.06], ["Hf", -1.8, 3.12, 0.01], ["Hf", 1.8, -3.12, -0.01], ["S", -0.01, -4.18, 1.41], ["S", 0.01, 4.19, -1.42], ["S", -3.63, 2.09, 1.42], ["S", 3.64, -2.09, -1.42]], "-2": [["S", 1.7, 1.08, -1.31], ["S", 1.71, -0.99, 1.37], ["S", -1.7, -0.99, 1.39], ["S", -1.69, 1.11, -1.33], ["S", 0.02, -2.35, -1.72], ["S", 0.01, 2.48, 1.74], ["Hf", -1.71, -3.03, -0.14], ["Hf", -3.5, 0.08, 0.02], ["Hf", 1.76, -3.04, -0.15], ["Hf", 3.57, 0.06, 0.03], ["Hf", 1.74, 3.17, 0.19], ["Hf", -1.73, 3.2, 0.19], ["S", 0.02, -4.1, 1.38], ["S", -3.63, -2.0, -1.44], ["S", 3.67, -2.01, -1.44], ["S", 0.02, 4.24, -1.34]]}}}, "notes": {"on all the methods": ["Charges from +2 to −2 were calculated, in a supercell of 54 atoms whose images lie 10.9 Å apart. There, at one mean-value k-point, away from Γ, VASP relaxed 39 defect structures with PBEsol, and then, with r²SCAN+rVV10, the best at each charge that the defect held. A relaxation stops, often at its first step in the second functional, once it is predicted to gain under 4 meV more in the first or 8 meV in the second (16 after its first step), and that gain is counted. One that runs out of steps may have up to 50 meV left. The size correction (after Kumagai and Oba) uses a static permittivity of 5 to 36 by axis. Of the structures in PBEsol, 20 began from random distortions, at charges of 0, −1 and −2. Where PBEsol left other forms near the best there, the lowest few were relaxed in r²SCAN+rVV10 too. That stage found no clearly lower state that is counted. Since the first supercell's size can decide between close structures, three more of them, at a charge of −2, were relaxed in r²SCAN+rVV10 in a larger one too. No clearly lower state came of that.", "An electron that might trap itself beside it wasn't sought.", "Only the nearest neighbours are listed, so longer bonds may be left out.", "Every value leaves out spin–orbit coupling, which in r²SCAN+rVV10 hardly changes the host's gap. It is strong in the 5d shell of Pt, so any level or spin that involves that shell is less sure.", "The host was relaxed with its symmetry kept. On a coarser k-mesh that both codes took, VASP's gap with the supercell's PAW files differs from our DFT code's in HSE06 by −0.019 eV (−1.0%), and in DD-RSH-CAM by −0.070 eV (−3.4%). The conduction-band bottom is set by our DFT code's gap, so depths below it from VASP's cells would change by as much against VASP's own.", "DD-RSH-CAM's share of exact exchange comes from the electronic permittivity in r²SCAN, and wasn't made self-consistent. Fitted to the screening in the random-phase approximation on r²SCAN's bands, its inverse range is 1.31 Å⁻¹.", "The search can still miss a lower structure. In 91 settled defects of a random sample, twelve further random starting structures at each charge that they held lowered the least energy at some Fermi level by over 0.1 eV in 11, in r²SCAN's first supercell. The median of those falls was 0.4 eV (17% of the gap), and the largest 1.9 eV. Counting unstable charges too, 27 of 424 states fell by over 0.1 eV. This record's values include no such further random structures.", "To scale any error here, 0.1 eV is 5.4% of this crystal's gap in HSE06. The tests and other runs of ours that the methods' notes cite mostly used earlier builds of the programs."], "on r²SCAN+rVV10": ["Aligned by the mean electrostatic potential, HSE06's valence-band top lies 0.30 eV below r²SCAN+rVV10's, and its conduction-band bottom 0.20 eV above r²SCAN+rVV10's, whose gap is 1.35 eV with the supercell's settings. Unless it is said below, a deep level stays put while those edges move, so its depth changes by that edge's shift.", "With r²SCAN+rVV10, VASP also relaxed the states that are stable or nearly so in a larger supercell, of 108 atoms whose images lie 13.9 Å apart, and corrected them likewise. That changed their energies by +0.03 eV at 0, −0.06 eV at −1 and −0.04 eV at −2. In that cell they and the perfect crystal were last relaxed with four k-points in place of one, which by itself changed their energies by up to 0.03 eV. The results include those changes, while the structures are the first cell's. Any other charge takes the change of the nearest one that was repeated. Counting from the valence-band top, the first cell alone gave (0/−1) at 1.80 eV; (−1/−2) at 1.81 eV.", "At a charge of 0, it has 6 S at 2.44 Å, where Hf had 6 S at 2.54 Å. At a charge of −1, with one unpaired electron and 48% of the atoms' spin on one Pt, it has 6 S at 2.42 to 2.56 Å, where Hf had 6 S at 2.54 Å. At a charge of −2, it has 5 S at 2.40 to 2.92 Å, where Hf had 6 S at 2.54 Å (of which 1 S is now 3.03 Å away).", "Where Pt has a partly filled d or f shell, its levels are less sure, since r²SCAN misplaces such a shell. That near the conduction-band bottom, and at so high a charge, (−1/−2) may not lie in the gap at all, given the error of the correction for the cell's size.", "With the Fermi level at the valence-band top, the formation energy is 2.06 eV at a charge of +2. By these runs that charge is never stable, and in a larger cell the defect may not keep it.", "The level (0/−1) lies inside r²SCAN's own conduction band, and would leave the gap if it moved with that edge to HSE06's. The level (−1/−2) lies inside r²SCAN's own conduction band, and would leave the gap if it moved with that edge to HSE06's. The charge −1 is stable by only 0.06 eV, which is within this method's error, so it may not be stable at all.", "The chemical potentials rest on energies at 0 K in r²SCAN+rVV10, by our DFT code, of the elements, the host and any competing phases, each relaxed within its symmetry and searched for lower magnetic states in small cells. Those phases were picked from lists of known and predicted crystals by earlier calculations and learned potentials' estimates, so one may have been missed. Unmeasured cells that seem to be only the host with a little of the guest weren't counted.", "The formation energy depends only on the difference between the two chemical potentials, and other pairs may give the same."], "on HSE06": ["Our DFT code then relaxed the perfect cell and four of the defect's structures in HSE06, on the same lattice but without dispersion forces. The perfect cell's atoms moved by up to 0.01 Å, which gained 0.01 eV, and the defect's structures were given the same moves beforehand. The valence-band top and the gap of 1.86 eV are HSE06's by our DFT code for the crystal's own cell, whose atoms were relaxed likewise, but on a k-mesh and with its symmetry kept. That widened the gap by 0.01 eV.", "At each structure's end our DFT code searched for a lower electronic state, with the net spin free. The atoms were held in that search, so it can miss a state that is lower only once they have moved. For the states that count it found none more than 0.03 eV lower.", "With r²SCAN+rVV10, VASP also relaxed the states that are stable or nearly so in a larger supercell, of 108 atoms whose images lie 13.9 Å apart, and corrected them likewise. That changed their energies by +0.03 eV at 0, −0.06 eV at −1 and −0.04 eV at −2. In that cell they and the perfect crystal were last relaxed with four k-points in place of one, which by itself changed their energies by up to 0.03 eV. HSE06 wasn't run in that cell, and its energies at those charges are given the same changes. Any other charge takes the change of the nearest one that was repeated.", "As the Fermi level rises through the gap, the defect's charge goes from 0 to −1. (0/−1) lies 1.75 eV above the valence-band top and 0.11 eV below the conduction-band bottom. No positive state was found to be stable in the gap.", "Counting from the valence-band top, the study from r²SCAN+rVV10's energies, in HSE06's gap of 1.85 eV on r²SCAN's structure, has (0/−1) at 1.71 eV; (−1/−2) at 1.82 eV.", "At a charge of 0, it has 6 S at 2.42 Å, where Hf had 6 S at 2.55 Å. At a charge of −1, with one unpaired electron and 44% of the atoms' spin on one Pt, it has 6 S at 2.41 to 2.67 Å, where Hf had 6 S at 2.55 Å.", "The defect's own relaxation in HSE06 gained 0.04 eV at +2, 0.03 eV at 0, 0.08 eV at −1 and 0.06 eV at −2.", "Where Pt has a partly filled d or f shell, its levels are less sure, since its starting structures and spins come from semilocal functionals, and a hybrid too can misplace such a shell.", "The level (0/−1) lies so near the conduction-band bottom that the charge −1 may not be stable."], "on DD-RSH-CAM": ["Our DFT code then relaxed the perfect cell and four of the defect's structures in DD-RSH-CAM, on the same lattice but without dispersion forces. The perfect cell's atoms moved by up to 0.01 Å, which gained 0.02 eV, and the defect's structures were given the same moves beforehand. The valence-band top and the gap of 2.07 eV are DD-RSH-CAM's by our DFT code for the crystal's own cell, whose atoms were relaxed likewise, but on a k-mesh and with its symmetry kept. That hardly changed the gap. DD-RSH-CAM's share of exact exchange falls from 100% at short range to 13% at long range, which is the inverse of the crystal's electronic permittivity, and is half way between at 0.4 Å. Where a band edge is made of d levels whose shell isn't full, DD-RSH-CAM's gap can be far too wide: by 1 to 3 eV in the monoxides from MnO to NiO (Liu et al., 2020, J. Phys.: Condens. Matter 32, 015502). In our tests it is 0.7 eV too wide in TiO₂, whose shell is empty, and in LiCoO₂, whose cobalt has no moment, it is 6.5 eV where HSE06 gives 4.2.", "At each structure's end our DFT code searched for a lower electronic state, with the net spin free. The atoms were held in that search, so it can miss a state that is lower only once they have moved. For the states that count it found none more than 0.03 eV lower.", "With r²SCAN+rVV10, VASP also relaxed the states that are stable or nearly so in a larger supercell, of 108 atoms whose images lie 13.9 Å apart, and corrected them likewise. That changed their energies by +0.03 eV at 0, −0.06 eV at −1 and −0.04 eV at −2. In that cell they and the perfect crystal were last relaxed with four k-points in place of one, which by itself changed their energies by up to 0.03 eV. DD-RSH-CAM wasn't run in that cell, and its energies at those charges are given the same changes. Any other charge takes the change of the nearest one that was repeated.", "No positive state was found to be stable in the gap (though the crossing (+2/0) lies only 0.42 eV inside the valence band).", "Counting from the valence-band top, the study from r²SCAN+rVV10's energies, in HSE06's gap of 1.9 eV, has (0/−1) at 1.71 eV; (−1/−2) at 1.82 eV. That puts (0/−1) 0.15 eV and (−1/−2) 0.03 eV below HSE06's conduction-band bottom.", "At a charge of 0, it has 6 S at 2.42 Å, where Hf had 6 S at 2.55 Å. At a charge of −1, with one unpaired electron and 47% of the atoms' spin on one Pt, it has 6 S at 2.41 to 2.71 Å, where Hf had 6 S at 2.55 Å. At a charge of −2, it has 4 S at 2.39 Å, where Hf had 6 S at 2.55 Å (of which 2 S are now 3.04 to 3.13 Å away).", "The defect's own relaxation in DD-RSH-CAM gained 0.04 eV at +2, 0.03 eV at 0, 0.08 eV at −1 and 0.05 eV at −2.", "At a charge of −1 the defect can capture a hole from the valence-band top, which frees 1.78 eV. The atoms then move, by 4.0 amu^½ Å in mass-weighted distance, and give 0.92 eV to phonons. Of that relaxation, 0.21 eV is the correction for the cell's size, mostly for the ions' polarisation beyond it. The motion and its forces are only those within the cell. By the forces that set off that motion, the phonons' mean energy is 25 meV. Any error in DD-RSH-CAM's gap passes into these energies. This isn't the light of a transition within Pt's own d or f shells, which wasn't calculated. This hybrid's light, as it's calculated here, wasn't checked against measurement. In r²SCAN+rVV10 a larger supercell with four k-points makes the relaxation energy 40% higher. Neither cell's value is known to be right. This capture's own is the first cell's, so it and the distance, Huang–Rhys factor, barrier and emission that go with it can't be trusted. The zero-phonon line doesn't depend on it.", "Where Pt has a partly filled d or f shell, its levels are less sure, since its starting structures and spins come from semilocal functionals, and a hybrid too can misplace such a shell. That near the conduction-band bottom, and at so high a charge, (−1/−2) may not lie in the gap at all, given the error of the correction for the cell's size."]}, "run_times": ["HSE06 single point, with a search for lower states, in our DFT code (54 atoms): 465 s on 8 vCPUs (Intel Xeon).", "HSE06 relaxation, with a search for lower states, in our DFT code, 5 runs (54 atoms): 226 to 2,332 s each on 8 vCPUs (AMD EPYC, Intel Xeon).", "HSE06 band edges of the host in our DFT code, 2 runs (3 atoms): 10 to 19 s each on 16 vCPUs (AMD EPYC, Intel Xeon).", "HSE06 relaxation of the host's own cell in our DFT code (3 atoms): 13 s on 8 vCPUs (Intel Xeon).", "DD-RSH-CAM single point, with a search for lower states, in our DFT code, 2 runs (54 atoms): 254 to 1,431 s each on 8 vCPUs (AMD EPYC, Intel Xeon).", "DD-RSH-CAM relaxation, with a search for lower states, in our DFT code, 5 runs (54 atoms): 456 to 6,685 s each on 8 vCPUs (AMD EPYC, Intel Xeon).", "DD-RSH-CAM band edges of the host in our DFT code, 2 runs (3 atoms): 7 to 24 s each on 16 vCPUs (AMD EPYC, Intel Xeon).", "DD-RSH-CAM relaxation of the host's own cell in our DFT code (3 atoms): 11 s on 8 vCPUs (AMD EPYC).", "HSE06 single point of a reference in our DFT code, 2 runs (1 to 2 atoms): 9 to 46 s each on 8 vCPUs (AMD EPYC, Intel Xeon).", "r²SCAN+rVV10 single point, with a search for lower states, in our DFT code, 4 runs (54 atoms): 56 to 183 s each on 8 vCPUs (AMD EPYC).", "r²SCAN+rVV10 single point of a reference in our DFT code, 2 runs (1 to 2 atoms): 4 to 11 s each on 8 vCPUs (AMD EPYC, Intel Xeon).", "G₀W₀ of the host in our DFT code (3 atoms): 24 s on 16 vCPUs (Intel Xeon).", "G₀W₀ of a doped supercell in our DFT code (54 atoms): 88 s on 16 vCPUs (AMD EPYC)."]}